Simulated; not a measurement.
{"formula": "KNaSi2O5", "space_group": "P2_1/c", "property": "orbital make-up of the electronic states", "method": {"name": "r²SCAN, with Löwdin's projections of the states", "program": "our DFT code", "known_error": "In our tests on 61 crystals, our DFT code and VASP agreed within 0.05 eV on a centre and 1 point on a share nine times in ten, but another choice of orbitals often changes a share by 10 to 60% of itself, and typically moves a centre by 0.1 eV, or by 0.3 for an early metal's d and 0.7 for a metal's p."}, "notes": ["Our DFT code projects the states on free atoms' orbitals, made orthogonal by Löwdin's method, and our own script averages over energy, so counts and shares are approximate.", "A shell's centre is the mean energy of the middle 80% of its filled states, over all its element's atoms, and its marks are the means around their 10% and 90% points. Its count includes its share of the bonds, so a formally empty shell has one too.", "What a shell has below the lowest energy that is counted, as in the 2s bands of N, O and F, is left out, so its count can be short.", "Energies are from the valence-band top, and states are counted down to −12 eV, or −17 for K 3p. A shell may have gaps between its marks, so its centre is a mean and needn't be a level. Weight in a distant band can pull a mark far out, and the centre too.", "The shares of the highest filled and the lowest empty state are means over any states that are degenerate with them. Those within 0.3 eV can differ, since a flatter band nearby can outweigh that state.", "The remaining notes are on the crystal's structure and ground state.", "The gap in r²SCAN is typically 20 to 30% too narrow, by our tests."], "caution": "Some of these results are doubtful; see the notes after them.", "values": {"filled_shells": {"K 3p": {"electrons_per_atom": 6.0, "centre_eV": -11.38, "lower_mark_eV": -11.4, "upper_mark_eV": -11.3}, "Si 3p": {"electrons_per_atom": 0.9, "centre_eV": -4.52, "lower_mark_eV": -7.4, "upper_mark_eV": -1.0}, "O 2p": {"electrons_per_atom": 5.2, "centre_eV": -2.52, "lower_mark_eV": -6.6, "upper_mark_eV": -0.3}}, "shares_within_0.3_eV_of_the_valence_band_top_percent": {"O 2p": 95, "Si 3p": 2, "the rest": 3}, "shares_within_0.3_eV_of_the_conduction_band_bottom_percent": {"O 2p": 2, "Si 3p": 1, "the rest": 97}, "shares_of_the_highest_filled_state_percent": {"O 2p": 96, "Si 3p": 2, "the rest": 3}, "shares_of_the_lowest_empty_state_percent": {"the rest": 99}}, "structure": {"cell": {"a": 4.842, "b": 13.576, "c": 7.419, "beta": 91.31}, "sites": [["K", "4e", 0.2001, 0.2009, 0.2868], ["Na", "4e", 0.277, 0.5939, 0.9749], ["Si", "4e", 0.1951, 0.0488, 0.7824], ["Si", "4e", 0.2983, 0.6305, 0.5138], ["O", "4e", 0.1297, 0.5694, 0.6683], ["O", "4e", 0.2197, 0.7416, 0.4913], ["O", "4e", 0.2495, 0.0743, 0.5793], ["O", "4e", 0.2518, 0.5695, 0.3213], ["O", "4e", 0.3731, 0.1146, 0.9305]], "relaxed_in": "r²SCAN", "starting_structure": "a measured one from the Crystallography Open Database"}, "ground_state": {"method": "r²SCAN", "program": "our DFT code", "energy_above_hull_meV_per_atom": 0, "magnetic_order": "none"}, "notes_on_the_results": {"notes": ["The highest energy at which K 3p holds most of the states is −11.24 eV, and the next band begins 2.35 eV above that.", "The rest of the states lies in shells that aren't named, such as most elements' outer s, or in no orbital, as between the atoms. At the conduction-band bottom it is so large that the named shells are a poor description. Most metals' empty p shells aren't projected on, so their neighbours' counts and shares take in part of that weight."]}, "run_times": {"this_property": ["Our DFT code, r²SCAN single point with density of states (36 atoms, 60 k-points, 384-point k-mesh for the density of states): 87 s on 16 vCPUs (AMD EPYC)."]}}